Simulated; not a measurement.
{"formula": "Hg(NH2)Cl", "space_group": "Pmma", "property": "Seebeck coefficient against doping and temperature", "of": {"carriers": "holes"}, "method": {"name": "Boltzmann equation at a constant relaxation time, on r²SCAN's bands with spin–orbit coupling and without rVV10", "program": "The DFT code and BoltzTraP2 26.3.1", "known_error": "In our only tests with gaps over 1 eV in r²SCAN, on three oxides and TiCoSb, whose gaps reach 2.2 eV, it fell short of all 14 measured coefficients, typically by a third."}, "notes": ["BoltzTraP2 interpolated the bands from 266 k-points that symmetry leaves distinct, and misses further points near the edges by about 1 meV.", "Each mass is that of one parabolic band with as many holes and the same conductivity or Seebeck coefficient.", "The values without an axis are for grains of all orientations side by side.", "While one sign of carrier conducts, the coefficient depends on how the relaxation time changes with energy, and not on its length. The second set of values has scattering in proportion to the density of states, which in doped crystals missed measurements by more, nearly always falling short, and sometimes had the wrong sign.", "Doping only moves the Fermi level in the static crystal's bands, which is crude at 10²¹ per cm³. Phonon drag and polarons are left out, and whether the crystal can be so doped or so heated isn't calculated.", "The remaining notes are on the crystal's structure and ground state.", "The gap in r²SCAN+rVV10 is typically 20 to 30% too narrow, by our tests."], "caution": "Some of these results are doubtful; see the notes after them.", "values": {"net_doping_per_cm3": [1e+18, 1e+19, 1e+20, 1e+21], "seebeck_coefficient_microvolt_per_K": {"300 K": [589, 393, 211, 71], "600 K": [694, 496, 301, 128], "900 K": [750, 552, 356, 171]}, "seebeck_coefficient_with_scattering_by_density_of_states_microvolt_per_K": {"300 K": [484, 290, 128, 37], "600 K": [609, 412, 223, 71], "900 K": [674, 476, 282, 107]}, "seebeck_coefficient_by_axis_microvolt_per_K": {"a": {"300 K": [613, 415, 223, 65], "600 K": [696, 498, 301, 123], "900 K": [748, 550, 353, 167]}, "b": {"300 K": [599, 403, 222, 77], "600 K": [704, 506, 310, 131], "900 K": [754, 555, 358, 169]}, "c": {"300 K": [547, 352, 176, 67], "600 K": [672, 475, 284, 133], "900 K": [749, 551, 356, 184]}}, "conductivity_over_relaxation_time_1e18_per_ohm_m_s": {"300 K": [0.025, 0.25, 2.5, 21], "600 K": [0.022, 0.22, 2.2, 19], "900 K": [0.019, 0.19, 1.8, 16]}, "conductivity_over_relaxation_time_by_axis_1e18_per_ohm_m_s": {"a": {"300 K": [0.026, 0.26, 2.8, 24], "600 K": [0.025, 0.25, 2.5, 21], "900 K": [0.021, 0.21, 2.1, 18]}, "b": {"300 K": [0.028, 0.28, 2.8, 27], "600 K": [0.027, 0.27, 2.6, 24], "900 K": [0.023, 0.23, 2.3, 21]}, "c": {"300 K": [0.022, 0.22, 1.9, 11], "600 K": [0.015, 0.15, 1.4, 11], "900 K": [0.012, 0.12, 1.1, 10]}}, "fermi_level_below_the_valence_band_top_eV": {"300 K": [-0.1, -0.04, 0.03, 0.15], "600 K": [-0.27, -0.15, -0.03, 0.13], "900 K": [-0.48, -0.3, -0.12, 0.09]}, "conductivity_mass_in_electron_masses": {"300 K": [1.1, 1.1, 1.1, 1.3], "600 K": [1.3, 1.3, 1.3, 1.5], "900 K": [1.5, 1.5, 1.5, 1.7]}, "seebeck_mass_in_electron_masses": {"300 K": [2.1, 2.1, 2.3, 2.4], "600 K": [2.4, 2.4, 2.4, 2.5], "900 K": [2.4, 2.4, 2.4, 2.5]}, "highest_power_factor_over_relaxation_time_1e10_W_per_m_K2_s": {"300 K": 13, "600 K": 32, "900 K": 48}, "doping_at_that_power_factor_per_cm3": {"300 K": 3e+20, "600 K": 7e+20, "900 K": 1e+21}, "seebeck_coefficient_at_that_power_factor_microvolt_per_K": {"300 K": 133, "600 K": 154, "900 K": 171}, "gap_of_these_bands_eV": 2.96}, "structure": {"cell": {"a": 6.742, "b": 4.363, "c": 5.079}, "sites": [["Hg", "2a", 0, 0, 0], ["N", "2e", 0.25, 0, 0.2395], ["H", "4k", 0.25, 0.1875, 0.3613], ["Cl", "2f", 0.25, 0.5, 0.7226]], "relaxed_in": "r²SCAN+rVV10", "starting_structure": "a calculated one from the Materials Project"}, "ground_state": {"method": "r²SCAN+rVV10", "program": "dft", "energy_above_hull_meV_per_atom": 124, "magnetic_order": "none"}, "notes_on_the_results": {"notes": ["The bands have a gap of 2.96 eV, against a gap of 2.98 eV without spin–orbit coupling.", "Within 0.3 eV of their top, the valence bands have maxima at the zone-boundary point k = (0, 0.5, 0.5) (one valley) and at the zone-boundary point k = (0, 0, 0.5) (one valley, 0.04 eV lower). Here k is in the reciprocal axes of the conventional cell. Valleys with a barrier of under 15 meV between them count as one.", "The highest power factor is sought among the dopings of 10¹⁷ to 10²¹ per cm³ that give the coefficient the carriers' own sign, and leave the Fermi level within 0.5 eV of the gap. At 900 K it is still rising at one of those limits."]}, "run_times": {"this_property": ["r²SCAN single point, 2 runs (10 atoms): 8 s (72 k-points) and 14 s (240 k-points) on 4 vCPUs (Intel Xeon).", "r²SCAN single point with band energies, 2 runs (10 atoms, 72 k-points): 6 s (bands at 16 k-points) and 16 s (bands at 103 k-points) on 4 vCPUs.", "r²SCAN+SOC single point with band energies, 3 runs (10 atoms, 72 k-points): from 9 s (bands at 54 k-points) to 14 s (bands at 168 k-points) on 16 vCPUs (Intel Xeon), summing to 36 s.", "BoltzTraP2, band interpolation and Boltzmann transport (10 atoms, 7 bands, 266 irreducible k-points): 5 s on 4 vCPUs (AMD EPYC).", "BoltzTraP2, band interpolation and search for valleys (10 atoms, 7 bands, 266 irreducible k-points): 3 s on 4 vCPUs (AMD EPYC).", "Together these used 13 vCPU-minutes."]}}